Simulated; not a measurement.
{"formula": "Ga(OH)3", "space_group": "R-3", "property": "effective masses", "method": {"name": "r²SCAN without spin–orbit coupling or phonons, as the bare bands' conductivity masses, averaged over each edge's carriers at 300 K", "program": "The DFT code and BoltzTraP2 26.3.1", "known_error": "We have no test on bands as narrow as its holes', whose masses depend strongly on the functional, and whose real carriers often hop as small polarons, while in our tests the electrons' masses of 12 semiconductors were 8% off HSE06's."}, "notes": ["A carrier's mass is the harmonic mean over directions.", "The distance to the next band is the least at one k-point, among the states within 0.1 eV of the edge.", "Coordinates of k are in the reciprocal axes of the conventional cell.", "The remaining notes are on the crystal's structure and ground state.", "The gap in r²SCAN is typically 20 to 30% too narrow, by our tests."], "structure": {"cell": {"a": 10.582, "c": 6.396}, "sites": [["Ga", "3a", 0, 0, 0], ["Ga", "9e", 0.5, 0, 0], ["O", "18f", 0.0168, 0.1622, 0.1773], ["O", "18f", 0.0477, 0.2719, 0.5888], ["H", "18f", 0.0269, 0.6047, 0.6572], ["H", "18f", 0.069, 0.8851, 0.7292]], "relaxed_in": "r²SCAN", "starting_structure": "a calculated one from the Materials Project"}, "values": {"electron_mass_mₑ": 0.39, "electron_masses_by_direction_mₑ": {"in the ab plane": 0.39, "along c": 0.38}, "electron_density_of_states_mass_mₑ": 0.38, "effective_density_of_conduction_states_at_300_K_per_cm3": 5.9e+18, "conduction_bottom_at": "Γ", "distance_to_the_next_conduction_band_eV": 3.84, "hole_mass_mₑ": 8.3, "hole_masses_by_direction_mₑ": {"in the ab plane": 9.1, "along c": 7.1}, "hole_density_of_states_mass_mₑ": 18, "effective_density_of_valence_states_at_300_K_per_cm3": 2e+21, "valence_top_at": "near k = (0.32, 0.24, 0.46)", "distance_to_the_next_valence_band_eV": 0.0}, "ground_state": {"method": "r²SCAN", "program": "dft", "energy_above_hull_meV_per_atom": 0, "magnetic_order": "none"}, "notes_on_the_results": {"notes": ["The valence band comes within 0.02 eV of its top at the zone-boundary point k = (0.5, 0, 0.5) too."]}, "run_times": {"this_property": ["r²SCAN single point with band energies, 6 runs (28 atoms, 54 k-points): from 5 s (bands at 50 k-points) to 25 s (bands at 298 k-points) on 16 vCPUs (Intel Xeon), summing to 86 s.", "r²SCAN single point with band energies (28 atoms, 54 k-points, bands at 1 k-point): 5 s on 4 vCPUs (AMD EPYC).", "BoltzTraP2, band interpolation and Boltzmann transport (28 atoms, 9 bands, 597 irreducible k-points): 25 s on 4 vCPUs (AMD EPYC).", "Together these used 25 vCPU-minutes."]}}